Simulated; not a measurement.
{"step": "MoO2Br2* → MoOBr2* + O*", "face": "Mo(321)", "about": "Part of a network of reactions for the thermal atomic layer deposition of Mo on itself. The slab was cut from the crystal at rev-vdW-DF2's lattice (a = 3.149 Å), and is 8.2 Å thick, with its lowest 45% of atoms held. It has narrow (110) terraces, between close-packed steps. In rev-vdW-DF2's tests of this slab with Cl, CO and an adatom, a finer k-mesh than the energies' moved an energy of adsorption by up to 0.02 eV (0.9%), a wider cell (where the site was the same) by 0.010 eV (0.5%), and more held layers by 0.007 eV (0.4%), where the percentages are of those energies' mean size.", "method": "Plane-wave PAW DFT in our DFT code. rev-vdW-DF2 made the structures and vibrations, from starts that learned potentials proposed, and r²SCAN+rVV10, optB88-vdW and RPBE are single points on those structures. optB88-vdW is close kin to rev-vdW-DF2, so their agreement shows little, and RPBE has no dispersion, so it binds large fragments too weakly. A star marks what is adsorbed. Each fragment is alone in its cell on a clean face, where a film that grows is crowded and rough. Energies are electronic, with no zero-point energy unless they say so. The slab is Mo66, with its lowest 30 atoms held, in a cell of 1.11 nm² by 25 Å, with a dipole correction. Its k-mesh is 2×2 shifted for structures and 3×3 for energies, which are extrapolated from a Gaussian smearing of 0.2 eV. Each energy had a search for lower electronic states. rev-vdW-DF2's also tested for a magnet, and the other methods have spin only where it found one. Wavenumbers are with the slab held still, so by the reduced mass the stretch of a bond to one of its atoms is too low, by up to about half where that atom is much the lighter. Reactants and products are each at their lowest found, and apart, from runs that aren't among those timed here. For a metal complex that any cycle doses, a whole silane, H2, O2, O3 and N2O, that is only among the forms in which it lands from the gas. Free molecules and solids were relaxed in rev-vdW-DF2 too, in cells and meshes of their own, and each method has one cutoff for them and the slab. Atoms count as bonded within 1.22 times the sum of their covalent radii plus 0.1 Å, and hollows of different stacking aren't told apart.", "search": "The learned potential PET-MAD began 18 scans and 40 guesses with the bonds half made, and refined the lowest, which it also tried at 24 other places. Another learned potential climbed from 32 copies of the lowest tops. DFT tried 2 of the lowest paths, and a lower one may exist. Moves between sites and conformers are taken to be faster than the step. One calculator jumped between all these structures, which is the likely cause of any warning on its trajectory's energy.", "known_errors": ["Against 15 barriers of small molecules on Ru, Rh, Ir and NiAl, derived from measurements (three are those of functionals that match molecular beams, one of them RPBE), the mean absolute error was 0.41 eV (46% of the mean size) in rev-vdW-DF2, 0.50 (55%) in r²SCAN+rVV10, 0.35 (39%) in optB88-vdW and 0.16 (18%) in RPBE. On average rev-vdW-DF2 put the 7 from the gas 0.56 eV (77%) too low, the 5 splittings on the surface 0.29 eV (31%) too low and the 3 recombinations 0.28 eV (22%) too high. In rev-vdW-DF2, 29 differences between them of over 0.2 eV (0.87 on average) were 58% off, and 86% had the right sign. So rev-vdW-DF2 missed our pass mark (0.2 eV and 25%, with differences under 50% off and 85% right in sign). RPBE met it. Trends between faces are barely tested. No measured case had a halogen, a precursor or a large ligand, or was on Mo or a silicide.", "In all 26 whole reactions that were checked against tabulated enthalpies (of metal halides, carbonyls and RuO₄), all four methods put the way from the gaseous precursor to the film too far uphill, by a mean 1.6 to 1.9 eV a molecule (47% to 57% of the mean size). Their spread doesn't show this error, and how it's shared among the steps is unknown.", "A random 162 steps were searched again on PET-MAD alone, about three times as hard and from another seed. In rev-vdW-DF2 its top was over 0.1 eV lower (about 14% of a typical barrier) in 24, and that much higher in 11. Only 10 of the lower ones were converged saddles that lead to the products, and those were at most 0.5 eV lower.", "As a test of the program alone, VASP made r²SCAN+rVV10 single points on the same structures for 1099 steps of smaller fragments without spin. Its barriers differed from our DFT code's by a mean 0.004 eV (0.6% of their mean size), and by at most 0.03."], "outcome": "The top is a saddle that was converged on DFT's forces, with a negative curvature along its mode. DFT relaxations from its two sides gave the structures before and after it. Those could stop at 0.05 eV/Å, so either may be a shelf and no true minimum.", "top_above_the_reactants_eV": {"rev-vdW-DF2": 0.21, "r²SCAN+rVV10": 0.19, "optB88-vdW": 0.22, "RPBE": 0.22, "range": "0.03 eV, 14% of their mean size (0.03 eV without RPBE)"}, "top_above_the_free_molecule_eV": {"rev-vdW-DF2": -6.25, "r²SCAN+rVV10": -6.97, "optB88-vdW": -6.16, "RPBE": -4.19, "range": "2.78 eV, 47% of their mean size (0.81 eV without RPBE)", "signs": "agree"}, "reaction_energy_eV": {"rev-vdW-DF2": -0.25, "r²SCAN+rVV10": -0.3, "optB88-vdW": -0.26, "RPBE": -0.27, "range": "0.05 eV, 19% of their mean size (0.05 eV without RPBE)", "signs": "agree"}, "rates": {"about": "By transition-state theory, at kT/h over the highest in free energy of the top and the two sides, with no tunnelling, diffusion or count of equivalent paths. Where two fragments meet, a constant is per site, and is to be multiplied by both coverages. The adsorbate's atoms vibrate harmonically on a rigid slab, with imaginary modes and those under 50 cm⁻¹ raised to that, which understates the entropy of what is loosely bound.", "°C": [200, 300, 400], "forward": {"rev-vdW-DF2_zero_point_change_to_the_top_eV": -0.02, "rev-vdW-DF2_prefactor_over_the_top_at_300_°C_per_s": "7.1e+12", "log10_rate_constant_per_s": {"rev-vdW-DF2": [10.7, 11.1, 11.4], "r²SCAN+rVV10": [11.0, 11.3, 11.6], "optB88-vdW": [10.6, 11.0, 11.3], "RPBE": [10.6, 11.0, 11.3], "range": [0.4, 0.3, 0.3], "range_without_RPBE": [0.4, 0.3, 0.3]}}, "backward": {"rev-vdW-DF2_zero_point_change_to_the_top_eV": -0.01, "rev-vdW-DF2_prefactor_over_the_top_at_300_°C_per_s": "5.5e+12", "log10_rate_constant_per_s": {"rev-vdW-DF2": [7.9, 8.8, 9.4], "r²SCAN+rVV10": [7.6, 8.5, 9.1], "optB88-vdW": [7.7, 8.6, 9.2], "RPBE": [7.6, 8.5, 9.2], "range": [0.3, 0.3, 0.3], "range_without_RPBE": [0.3, 0.3, 0.3]}}, "from_the_gas": {"about": "Of an ideal gas that is trapped at every collision, and then either leaves or takes this step, on 15 sites a nm².", "collisions_per_site_and_s_at_10_Pa": [4800.0, 4300.0, 4000.0], "log10_chance_per_collision": {"rev-vdW-DF2": [0.0, 0.0, 0.0], "r²SCAN+rVV10": [0.0, 0.0, 0.0], "optB88-vdW": [0.0, 0.0, 0.0], "RPBE": [0.0, 0.0, 0.0], "range": [0.0, 0.0, 0.0], "range_without_RPBE": [0.0, 0.0, 0.0]}}}, "in_rev-vdW-DF2": {"apart": {"MoO2Br2*": "Mo to 6 Mo; Br to 3 Mo; Br to 1 Mo; O to 2 Mo (×2)", "MoOBr2*": "Mo to 6 Mo; Br to 1 Mo; Br to 2 Mo; O to 3 Mo", "O*": "O to 3 Mo"}, "along_the_path": {"before": {"eV_against_the_top_on_the_structures_mesh": -0.05, "parting_Mo1–O5_Å": 2.11, "bonded": "Mo to 5 Mo; Br to 1 Mo; Br to 3 Mo; O to 3 Mo; O to 2 Mo"}, "top": {"eV_against_the_top_on_the_structures_mesh": 0.0, "parting_Mo1–O5_Å": 2.43, "bonded": "Mo to 6 Mo; Br to 1 Mo; Br to 3 Mo; O to 3 Mo; O to 2 Mo"}, "after": {"eV_against_the_top_on_the_structures_mesh": -0.9, "parting_Mo1–O5_Å": 3.47, "bonded": "Mo to 6 Mo; Br to 1 Mo; Br to 2 Mo; O to 3 Mo; O to 2 Mo"}}, "at_the_top": {"bonds_to_the_slab_Å": {"Mo1–Mo(s)": [2.62, 2.64, 2.68, 2.81, 3.23, 3.4], "Br2–Mo(s)": [2.6], "Br3–Mo(s)": [2.84, 2.9, 2.92], "O4–Mo(s)": [2.06, 2.12, 2.21], "O5–Mo(s)": [1.96, 2.05]}, "own_bonds_Å": {"Mo1–Br2": 2.65, "Mo1–Br3": 2.77, "Mo1–O4": 2.05, "Mo1–O5": 2.43}, "bader_charge_e": -2.4, "bader_charges_e": {"Mo1": 0.78, "Br2": -0.51, "Br3": -0.52, "O4": -1.1, "O5": -1.04}, "work_function_eV": {"clean": 4.45, "with_it": 4.63}, "d_band_centre_of_the_bonded_atoms_when_clean_eV": -0.19, "largest_move_of_a_slab_atom_Å": 0.18, "wavenumbers_cm-1": "108i 42 48 81 101 111 143 163 188 215 280 297 472 495 548", "structure_Å": "Mo1 0.00 0.00 0.85; Br2 -2.10 0.46 2.40; Br3 0.99 2.38 1.88; O4 1.90 -0.56 0.31; O5 0.11 -2.36 1.40; Mo(s) 0.86 -1.32 -1.49; Mo(s) -1.17 0.58 -1.42; Mo(s) -0.21 3.03 -0.68; Mo(s) 1.82 1.24 -0.68; Mo(s) -3.14 -0.23 0.11; Mo(s) -1.32 -2.15 0.08; Mo(s) 2.77 3.55 0.01; Mo(s) 3.77 -0.75 -0.68; Mo(s) 0.81 -3.81 0.13"}}, "notes": ["Past the top further bonds part, to give MoOBr* + Br* + O*, so the path doesn't end at the equation's products, and any backward rate follows only from detailed balance."], "doubts": ["Some of these results are doubtful; see the notes after them."], "notes_on_the_results": {"doubts": ["MoOBr2* has a pose 0.39 eV lower in rev-vdW-DF2 that counts as broken, though its Mo–Br distance is only 3.41 Å, so its energy depends on where a bond is taken to end.", "On PET-MAD the molecule broke as it landed in 83 of 112 tries, so it probably also has a faster way to split than this one."]}, "run_times": ["a search for a fragment's poses with the learned potential PET-MAD (71 atoms): 907 s on 16 vCPUs (Intel Xeon).", "a search for a step's saddles with the learned potential PET-MAD (71 atoms): 445 s on 16 vCPUs (AMD EPYC).", "rev-vdW-DF2 search for a saddle and its ends in our DFT code, with the learned potential PET-MAD choosing the steps (71 atoms): 862 s on 16 vCPUs (Intel Xeon).", "rev-vdW-DF2 relaxation of a slab in our DFT code (66 atoms): 29 s on 16 vCPUs (AMD EPYC).", "rev-vdW-DF2 single point on a slab in our DFT code, with a search for lower electronic states, 3 runs (66 to 71 atoms): 16 to 380 s each on 16 vCPUs (AMD EPYC).", "r²SCAN+rVV10 single point on a slab in our DFT code, with a search for lower electronic states, 2 runs (66 to 71 atoms): 117 to 169 s each on 16 vCPUs (AMD EPYC).", "optB88-vdW single point on a slab in our DFT code, with a search for lower electronic states, 2 runs (66 to 71 atoms): 36 to 45 s each on 16 vCPUs (AMD EPYC).", "RPBE single point on a slab in our DFT code, with a search for lower electronic states, 2 runs (66 to 71 atoms): 34 to 55 s each on 16 vCPUs (AMD EPYC).", "searches for saddles and their ends with a learned potential, and not DFT (71 atoms): 8 s on one shared H100.", "rev-vdW-DF2 force constants of an adsorbate by finite differences in our DFT code (71 atoms): 446 s on 16 vCPUs (AMD EPYC)."]}